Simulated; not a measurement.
{"formula": "Ca2MgNi3Ge4", "space_group": "P-4m2", "property": "optical response and colour of a metal", "method": {"name": "r²SCAN", "program": "dft", "known_error": "In our tests on 21 metals, its reflectance near 633 nm missed the measured one by 4 percentage points in the median, but by 19 to 28 in copper, TiN and AuAl₂, and in an earlier test by 38 in VN."}, "notes": ["The spectrum is that of independent particles, without local fields or spin–orbit coupling. The free electrons' damping isn't calculated, but taken as 0.1 eV. The transitions between bands are smeared by 0.1 eV, and their lifetimes, which would smooth peaks and dips, are left out.", "A reflectance is a flat surface's at normal incidence, and the colour is that of its mirror reflection in daylight. They and ε are means over polarisations. The film is free-standing and has that mean ε, and the sunlight is AM1.5G. The sphere is far smaller than the wavelength, and a value for a range is a mean over photon energy. The dip is the lowest clear local minimum from 390 to 750 nm, and its place is only rough.", "The lowest plasmon is taken as the first energy at which ε₁ rises through zero with an ε₂ under 2, or under 5 if that zero is sharp. The strongest peak of energy loss can lie far higher. Over 8 eV ε₁ often grazes zero, so the plasmon can be many eV wide, and another zero could have counted. Its energy hasn't been tested against measurement."], "values": {"unscreened_plasma_energy_of_free_electrons_eV": 4.8, "least_unscreened_plasma_energy_over_polarisations_eV": 3.82, "polarisation_of_plasmon_and_onset": "across c", "lowest_plasmon_eV": 15.05, "interband_onset_eV": null, "reflectance_percent": {"450 nm": 35, "550 nm": 53, "633 nm": 58, "650 nm": 59}, "permittivity_at_633_nm": {"ε1": -6.4, "ε2": 12}, "dip_in_reflectance": {"wavelength_nm": 420, "reflectance_percent": 32}, "interband_ε2": {"0.5 eV": 74, "0.75 eV": 39, "1 eV": 25, "1.25 eV": 21, "1.5 eV": 17, "2 eV": 11, "3 eV": 7.4, "5 eV": 7.0}, "plasmonic_quality_−ε1/ε2_at_633_nm": 0.55, "colour_CIELAB": {"L*": 77, "a*": 1, "b*": 19, "C*": 19}, "sunlight_absorbed_by_an_opaque_piece_percent": 39, "daylight_through_a_10_nm_film_percent": 43, "width_of_hyperbolic_range_eV": 0.0, "absorption_of_a_small_sphere_in_water_um2_per_um3": {"400 to 700 nm": 27, "700 to 1350 nm": 6.1}, "mean_interband_ε2_from_800_to_2500_nm": 31}, "structure": {"cell": {"a": 4.129, "c": 10.129}, "sites": [["Ca", "2g", 0, 0.5, 0.2604], ["Mg", "1a", 0, 0, 0], ["Ni", "1b", 0.5, 0.5, 0], ["Ni", "2g", 0, 0.5, 0.6163], ["Ge", "1c", 0.5, 0.5, 0.5], ["Ge", "1d", 0, 0, 0.5], ["Ge", "2g", 0, 0.5, 0.8482]], "relaxed_in": "r²SCAN", "starting_structure": "a calculated one from the Alexandria database"}, "ground_state": {"method": "r²SCAN", "program": "dft", "energy_above_hull_meV_per_atom": 70, "magnetic_order": "none"}, "notes_on_the_results": {"notes": ["The free electrons' plasma energy is 4.80 eV (5.2 across c and 3.8 along c). The plasmon is given for light polarised across c, where the crystal conducts best. That polarisation's ε₁ first rises through zero at 2.62 eV, but with an ε₂ of 7.3 that is too damped to count as a plasmon. The lowest zero that is sharp, or has little loss, is the plasmon at 15.05 eV.", "Up to 8 eV, the mean ε₂ of the transitions between bands has a local peak of 11 at 4.4 eV. For light polarised across c, the ε₂ of the transitions between bands is already over 1 at 0.3 eV, the lowest energy that is looked at, so no onset is given. A clear window, in which it stays under 1 just above the plasmon, is looked for only where the plasmon lies under 5 eV.", "At 633 nm, by axis, ε is −4.9 + 11i across c and −9.5 + 13i along c. Depending on the polarisation, it reflects 55% across c and 65% along c, a contrast of 10 points.", "Between 0.5 and 5 eV, a small sphere of it in water absorbs with its most prominent peak at 2.44 eV, where its cross-section for each volume is 35 μm² per μm³ and ε is −3.5 + 6.7i for the polarisation that absorbs most. By 5 eV that cross-section has risen further, to 67. The sphere's plasmon needs ε₁ near −3.5 and a small ε₂.", "From 3.19 eV to 3.85 eV, ε₁ is negative for one polarisation and positive for another, and that is the widest of several such stretches. But to count as hyperbolic it has to be larger in size than ε₂ in both, and no such range is 0.05 eV wide. Within that stretch it comes nearest at 3.36 eV, where ε is 4.5 + 9.2i across c and −1.0 + 8.5i along c."]}, "run_times": {"this_property": ["r²SCAN single point with independent-particle optics (10 atoms, 384 k-points, 192-point k-mesh for the optics, 150 bands, k·p interpolation between the k-points): 2.9 min on 4 vCPUs (Intel Xeon)."]}}